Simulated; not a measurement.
{"formula": "Y5Ru4In", "space_group": "P4/mmm", "property": "Mössbauer parameters", "of": {"nucleus": "99Ru"}, "method": {"name": "r²SCAN", "program": "dft", "known_error": "In our tests its isomer shifts missed 11 measured ones by 0.06 mm/s on average, of a range of 1.9."}, "notes": ["The parameters are for atoms at rest. Velocities are for the γ ray of 89.4 keV. The coupling is eQVzz, for the excited level's tabulated quadrupole moment Q of +231 mb (Stone, IAEA, INDC(NDS)-0833, 2021). A site's number counts its element's sites in the structure's order.", "The isomer shift is against Ru metal, from the density at the nucleus by a straight line that is fitted to the measured shifts of 11 sites. Four of those are complex ions, which we calculated in salts of our own choice. We haven't compared this nucleus's calculated couplings with measured ones.", "Spin–orbit coupling is left out, which can move the gradients at and beside In. In our tests it moved some heavy elements' by next to nothing, and Bi's in Bi₂Se₃ by over half."], "structure": {"cell": {"a": 3.427, "c": 17.873}, "sites": [["Y", "1a", 0, 0, 0], ["Y", "2g", 0, 0, 0.1877], ["Y", "2g", 0, 0, 0.3741], ["Ru", "2h", 0.5, 0.5, 0.095], ["Ru", "2h", 0.5, 0.5, 0.2859], ["In", "1d", 0.5, 0.5, 0.5]], "relaxed_in": "r²SCAN", "starting_structure": "a calculated one from the Alexandria database"}, "values": {"sites": {"Ru1": {"isomer_shift_mm_per_s": -0.21, "quadrupole_coupling_mm_per_s": -0.03, "Vzz_1e21_V_per_m2": -0.45, "asymmetry": 0, "Vzz_axis": "along c"}, "Ru2": {"isomer_shift_mm_per_s": -0.14, "quadrupole_coupling_mm_per_s": 0.2, "Vzz_1e21_V_per_m2": 2.59, "asymmetry": 0, "Vzz_axis": "along c"}}, "mean_isomer_shift_mm_per_s": -0.18}, "ground_state": {"method": "r²SCAN", "program": "dft", "energy_above_hull_meV_per_atom": 17, "magnetic_order": "none"}, "notes_on_the_results": {"notes": ["By Löwdin's projections, Ru1's d orbitals hold 7.57 electrons, and dxy + dx²−y² − (dxz + dyz)/2 − dz² is 0.00, with z along the axis of Vzz; Ru2's d orbitals hold 7.54 electrons, and dxy + dx²−y² − (dxz + dyz)/2 − dz² is −0.03, with z along the axis of Vzz. These counts move charge from anions to cations, so they compare only between sites with like neighbours, and to about 0.03 electron. A positive imbalance makes Vzz more positive, but uneven p orbitals, which aren't counted, often outweigh it."]}, "run_times": {"this_property": ["r²SCAN single point with electric field gradients, 2 runs (10 atoms): 11 s (900 k-points) and 19 s (1,944 k-points) on 16 vCPUs (AMD EPYC).", "r²SCAN single point (10 atoms, 400 k-points): 31 s on 4 vCPUs (AMD EPYC).", "Together these used 10 vCPU-minutes."]}}